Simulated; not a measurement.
{"formula": "K2TlPbBr6", "space_group": "P2_1/c", "property": "relaxed structure and formation energy", "method": {"name": "r²SCAN+rVV10", "program": "dft"}, "notes": ["A learned potential took the relaxation's first steps, and DFT finished it. No distortion of lower symmetry was looked for, except any that an order of spins or orbitals brings, so the crystal may be unstable against one.", "The values with spin–orbit coupling rest on a further run, with no atom moved. All the others leave it out. In our tests on four compounds of Pb, formation energies lay 0.12 eV per atom below measured enthalpies on average without the coupling, and 0.03 below with it.", "The hull is built from a list of measured and predicted phases of these elements, in the same method. Most of those were relaxed by a learned potential and then loosely by DFT, which in a few left the potential's cell as it was.", "Without spin–orbit coupling, which lowers free atoms of Tl, Pb, Bi and Po, the cohesive energy is too high.", "The states at the Fermi level are averaged over about 0.1 eV.", "A label such as Br1 counts that element's sites, in the structure's order.", "The formation energy is relative to bcc K, hcp Tl, fcc Pb and solid Br₂.", "Our list of phases has no other structure of this formula, so none was compared."], "caution": "Some of these results are doubtful; see the notes after them.", "structure": {"cell": {"a": 7.477, "b": 8.287, "c": 13.307, "beta": 123.55}, "sites": [["K", "4e", 0.2079, 0.0979, 0.7486], ["Tl", "2a", 0, 0, 0], ["Pb", "2d", 0.5, 0, 0.5], ["Br", "4e", 0.1128, 0.1866, 0.4374], ["Br", "4e", 0.2626, 0.6885, 0.4371], ["Br", "4e", 0.3791, 0.0388, 0.249]], "relaxed_in": "r²SCAN+rVV10", "before_relaxation": {"source": "a calculated one from the Alexandria database", "space_group": "P2_1/c", "cell": {"a": 7.859, "b": 8.339, "c": 13.793, "beta": 124.55}, "sites": [["K", "4e", 0.2197, 0.0815, 0.75], ["Tl", "2a", 0, 0, 0], ["Pb", "2d", 0.5, 0, 0.5], ["Br", "4e", 0.1302, 0.1958, 0.4362], ["Br", "4e", 0.2456, 0.6993, 0.4369], ["Br", "4e", 0.3748, 0.041, 0.2512]]}}, "values": {"formation_energy_eV_per_atom": -1.291, "energy_above_hull_meV_per_atom": 46, "cohesive_energy_eV_per_atom": 2.91, "band_gap_eV": 0.0, "states_at_fermi_level_per_eV_per_atom": 0.43, "unenhanced_sommerfeld_coefficient_mJ_per_K2_per_mol_of_atoms": 1.02, "density_g_per_cm3": 4.68, "volume_Å3_per_atom": 34.36, "magnetic_order": "none", "formation_energy_with_spin_orbit_eV_per_atom": -1.251, "band_gap_with_spin_orbit_eV": 0.0, "states_at_fermi_level_with_spin_orbit_per_eV_per_atom": 0.42, "dimensions_of_bonding": 3, "is_polar": false, "nearest_neighbours_Å": {"Pb–Br": 2.96, "Tl–Br": 2.96, "K–Br": 3.27}, "neighbours": {"K": "8 Br at 3.27 to 3.93 Å [1 more Br at 4.55 Å]", "Tl": "6 Br (2 at 2.96, 2 at 2.97 and 2 at 2.99 Å) [TlBr₆ octahedron]", "Pb": "6 Br (2 at 2.96, 2 at 2.97 and 2 at 2.98 Å) [PbBr₆ octahedron]", "Br1": "1 Pb at 2.97 Å, 1 Tl at 2.99 Å and 3 K (1 at 3.30, 1 at 3.46 and 1 at 3.86 Å)", "Br2": "1 Tl at 2.97 Å, 1 Pb at 2.98 Å and 3 K (1 at 3.31, 1 at 3.46 and 1 at 3.93 Å)", "Br3": "1 Tl at 2.96 Å, 1 Pb at 2.96 Å and 2 K at 3.27 Å"}, "lowest_mixture_of_other_formulas": [{"formula": "KPb2Br5", "space_group": "P2_1/c", "share_of_atoms": 0.4, "formation_energy_eV_per_atom": -1.308, "structure_is_from": "the Materials Project"}, {"formula": "KBr", "space_group": "Fm-3m", "share_of_atoms": 0.233, "formation_energy_eV_per_atom": -1.979, "structure_is_from": "the Materials Project"}, {"formula": "KTlBr4", "space_group": "Pnna", "share_of_atoms": 0.2, "formation_energy_eV_per_atom": -1.072, "structure_is_from": "the Materials Project"}, {"formula": "Tl2Br3", "space_group": "C2/c", "share_of_atoms": 0.167, "formation_energy_eV_per_atom": -0.826, "structure_is_from": "the Materials Project"}], "energy_above_that_mixture_meV_per_atom": 46}, "notes_on_the_results": {"notes": ["Through its 6 Br, Tl shares corners with 6 Pb. Through its 6 Br, Pb shares corners with 6 Tl. That count leaves out K.", "No lower state came from starting with parallel or opposed spins. The first, coarse run had moments, which died in the relaxation.", "In our runs, under 1% of the halogen-rich crystals that began from a measured structure were metals without moments. So the real crystal may distort, split its valences or take moments, and have a gap, though HSE06 seldom opened one in such a metal's own structure."], "on_the_method": {"known_error": "On compounds with a large volume per atom in our tests, it missed measured formation enthalpies by 0.06 eV per atom and volumes by 1.7% on average. Its competing phases and elements may have used any of our builds. Put on one zero, their energies agreed within 0.13 meV per atom in nine of ten, but about one magnetic run in fifty ended in another state."}}, "run_times": {"relaxation_and_ground_state": ["The learned potential PET-MAD, first guess at the structure, which DFT may not use (20 atoms): 15 s on 4 vCPUs (Intel Xeon).", "r²SCAN+rVV10 single point, 11 runs: from 6 s (20 atoms, 36 k-points, light settings) to 42 s (40 atoms, 16 k-points, spin-polarised, light settings) on 16 vCPUs, summing to 3.2 min.", "r²SCAN+rVV10 relaxation, 2 runs (20 atoms, 60 k-points, spin-polarised, 6 steps): 48 to 67 s each on 16 vCPUs (Intel Xeon).", "r²SCAN+rVV10 single point with band energies (20 atoms, 72 k-points, bands at 119 k-points): 30 s on 16 vCPUs (Intel Xeon).", "r²SCAN+rVV10 single point with density of states (20 atoms, 36 k-points, 288-point k-mesh for the density of states): 26 s on 16 vCPUs (Intel Xeon).", "r²SCAN+rVV10+SOC single point with density of states (20 atoms, 36 k-points, 288-point k-mesh for the density of states): 86 s on 16 vCPUs (Intel Xeon).", "Together these used 2.0 vCPU-hours."]}}